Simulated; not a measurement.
{"formula": "YB4", "space_group": "P4/mbm", "property": "pair of antisites", "of": {"defect": "B and Y on each other's sites", "ends_as": "another defect, in which an exchanged atom lies far from the site that it was given", "charge": 0}, "method": {"name": "r²SCAN supercell, relaxed in a fixed cell", "program": "dft", "known_error": "It wasn't checked against measurement; in seven tests a larger cell changed it by up to 0.34 eV, and may change it by more where the two atoms aren't neighbours or leave their sites."}, "notes": ["Two nearby atoms of unlike elements, from among B and Y, were exchanged in a supercell of 80 atoms that repeats every 10.0 Å, and all atoms were relaxed in the fixed cell.", "An element's sites are numbered in the order in which the structure lists them."], "caution": "Some of these results are doubtful; see the notes after them.", "structure": {"cell": {"a": 7.103, "c": 4.018}, "sites": [["Y", "4g", 0.182, 0.682, 0], ["B", "4e", 0, 0, 0.2032], ["B", "4h", 0.4127, 0.9127, 0.5], ["B", "8j", 0.0385, 0.1757, 0.5]], "relaxed_in": "r²SCAN", "starting_structure": "a calculated one from the Materials Project"}, "values": {"energy_to_exchange_two_nearby_atoms_eV": 10.53}, "ground_state": {"method": "r²SCAN", "program": "dft", "energy_above_hull_meV_per_atom": 0, "magnetic_order": "none"}, "notes_on_the_results": {"notes": ["The cheapest pair that stays exchanged is B3–Y (4.24 Å), whose exchange takes 10.53 eV.", "The exchanged Y ends 1.0 Å and the exchanged B ends 1.4 Å from the site that it was given, so the energy is that of what the swap turns into, and not of a plain pair of antisites. The distances that shorten by 0.4 Å or more, to under 3.6 Å, are 1 B–Y from 2.87 to 2.41 Å, 1 Y–Y from 4.24 to 3.35 Å, 1 B–Y from 3.06 to 2.43 Å, 2 B–B from 2.85 to 1.66 Å, 1 B–Y from 3.66 to 2.68 Å, 1 B–B from 2.85 to 1.84 Å and 15 more, which may include new bonds. Besides, 2 B and 1 Y move by 1.0 to 1.5 Å.", "A learned potential (PET-OMat) gave DFT its first guess, and found no other low minimum by pushing the atoms around this pair, leaving aside any in which it goes back. B3–Y (2.82 Å), B3–Y (2.74 Å), B1–Y (2.73 Å), B2–Y (2.85 Å) and B2–Y (3.07 Å) don't count, since on relaxing one of the two atoms goes back to its own site. Further pairs were relaxed only with that potential, which puts B2–Y (4.54 Å), B3–Y (4.11 Å), B1–Y (4.13 Å) and B3–Y (4.17 Å) higher, though it can misrank them."]}, "run_times": {"this_property": ["The learned potential PET-OMat, relaxations of a supercell with an antisite pair, 2 runs (80 atoms, 5 defect positions): 38 to 99 s each on 16 vCPUs (Intel Xeon).", "r²SCAN relaxation in a fixed cell, 7 runs (80 atoms, 3×3×3 k-mesh): from 4.5 min (5 steps) to 15 min (37 steps) on 16 vCPUs, summing to 72 min.", "r²SCAN single point, 2 runs: 5 s (20 atoms, 800 k-points) and 8.4 min (80 atoms, 200 k-points) on 16 vCPUs (AMD EPYC).", "r²SCAN single point (20 atoms, 108 k-points): 6 s on 4 vCPUs (AMD EPYC).", "Together these used 22 vCPU-hours.", "Its runs, timed or not, include those on the perfect crystal."]}}